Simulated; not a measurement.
{"formula": "NaNiIO6", "space_group": "P312", "property": "dielectric response", "method": {"name": "r²SCAN perturbation theory, at 0 K", "program": "dft", "known_error": "In our tests against measurements, in r²SCAN, electronic permittivities under 5, in transition metals' compounds, were typically 10% off (4 crystals), and static ones under 20 were 4% off (85, mostly measured at room temperature)."}, "notes": ["The indices and the reflectance, at normal incidence, hold well below the gap and above the vibrations, and the polarisability is by Clausius and Mossotti's relation. A single permittivity is a mean over directions, and the single index and the reflectance follow from the mean electronic permittivity. The principal indices are listed lowest first, and the birefringence is their spread.", "Tensors have x along a and y in the plane of a and b, and a Born tensor is that of the atom at its site's listed position, with a row for each direction of the field.", "The listed frequencies are harmonic, at Γ and transverse, with each degenerate set given once. Stability away from Γ wasn't calculated.", "The static permittivity is for a cell that keeps its shape, so it leaves out any part from a piezoelectric strain.", "The values leave out spin–orbit coupling.", "The remaining notes are on the crystal's structure and ground state.", "The gap in r²SCAN is typically 20 to 30% too narrow, by our tests."], "caution": "Some of these results are doubtful; see the notes after them.", "values": {"static_permittivity": 8.48, "electronic_permittivity": 4.84, "ionic_permittivity": 3.63, "refractive_index": 2.2, "principal_refractive_indices": [1.647, 2.431, 2.431], "birefringence": 0.784, "reflectance_below_the_gap": 0.141, "electronic_polarisability_Å3_per_formula_unit": 14.7, "static_permittivity_tensor": [[10.5, 0, 0], [0, 10.5, 0], [0, 0, 4.46]], "electronic_permittivity_tensor": [[5.91, 0, 0], [0, 5.91, 0], [0, 0, 2.71]], "born_charges_e": [{"site": "Na", "mean": 1.27, "tensor": [[1.14, 0, 0], [0, 1.14, 0], [0, 0, 1.54]]}, {"site": "Ni", "mean": 2.05, "tensor": [[2.65, 0, 0], [0, 2.65, 0], [0, 0, 0.83]]}, {"site": "I", "mean": 4.83, "tensor": [[6.31, 0, 0], [0, 6.31, 0], [0, 0, 1.88]]}, {"site": "O", "mean": -1.36, "tensor": [[-1.74, -0.44, 0.15], [-1.13, -1.62, 0.29], [-0.03, 0.21, -0.71]]}], "infrared_active_frequencies_cm-1": [163, 186, 232, 247, 285, 349, 392, 524, 539, 591, 634, 676, 715], "permittivity_that_each_adds": [0.58, 0.48, 0.0, 0.23, 0.03, 0.66, 0.11, 1.34, 0.03, 0.0, 0.02, 0.07, 0.08], "other_optical_frequencies_cm-1": [348, 603, 692], "highest_polar_longitudinal_frequency_cm-1": 729}, "structure": {"cell": {"a": 4.935, "c": 5.189}, "sites": [["Na", "1a", 0, 0, 0], ["Ni", "1d", "1/3", "2/3", 0.5], ["I", "1f", "2/3", "1/3", 0.5], ["O", "6l", 0.003, 0.3737, 0.7019]], "relaxed_in": "r²SCAN", "starting_structure": "a calculated one from the Materials Project"}, "ground_state": {"method": "r²SCAN", "program": "dft", "energy_above_hull_meV_per_atom": 0, "magnetic_order": "none"}, "notes_on_the_results": {"notes": ["The k-mesh may be coarse for the vibrations. It wasn't refined further, since a small error in their forces would change the static permittivity by under 4%.", "Of the 3.63 that the ions add to the mean permittivity, 1.34 comes from the vibration at 524 cm⁻¹ (kinetic energy 75% O and 24% Ni), 0.66 from that at 349 cm⁻¹ (76% O and 23% I) and 0.58 from that at 163 cm⁻¹ (92% Na). The polar vibrations' mean frequency, weighted by what each adds and taken over inverse squares, is 266 cm⁻¹.", "The lowest optical vibration's kinetic energy is 92% Na, and the highest one's 93% O."]}, "run_times": {"this_property": ["r²SCAN DFPT Γ-point phonons, permittivity and Born charges with their ground state (9 atoms, 150 k-points, further k-points of its own for the field's response): 19 s on 16 vCPUs (AMD EPYC)."]}}